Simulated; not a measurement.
{"formula": "Ca5Ge2N6", "space_group": "C2/m", "property": "vacancy", "of": {"defect": "Ca vacancy", "site": ["Ca", "4h", 0, 0.2504, 0.5], "charge": 0}, "method": {"name": "r²SCAN supercell, relaxed in a fixed cell", "program": "dft", "known_error": "In 25 pure metals the vacancy's energy was 0.3 eV from the measured one on average and up to 1.1 eV off, and five vacancies other than O's in compounds with a gap were 0.2 to 1.1 eV too low; no alloy or metallic compound was checked, and of magnetic compounds only two oxides, whose O vacancies were 0.3 and 0.9 eV too high."}, "notes": ["It is in a supercell of 78 atoms that repeats every 10.3 Å.", "In the compound the chemical potential of Ca is at most its element's, and wherever it is lower, the vacancy costs less by as much.", "Only the neutral defect was calculated, though in a crystal with a gap a charged one may cost less.", "An element's sites are numbered in the order in which the structure lists them.", "The remaining notes are on the crystal's structure and ground state.", "The gap in r²SCAN is typically 20 to 30% too narrow, by our tests."], "caution": "Some of these results are doubtful; see the notes after them.", "values": {"formation_energy_with_its_atom_put_in_its_element_eV": 5.37, "the_same_with_no_atom_moved_eV": 6.42, "element_as": "fcc Ca (space group Fm-3m)", "change_of_net_moment_muB": 2.0}, "structure": {"cell": {"a": 6.337, "b": 10.25, "c": 12.065, "beta": 97.84}, "sites": [["Ca", "4g", 0, 0.1917, 0], ["Ca", "4h", 0, 0.2504, 0.5], ["Ca", "4i", 0.0896, 0, 0.7086], ["Ca", "8j", 0.0562, 0.3251, 0.7608], ["Ge", "4i", 0.3108, 0, 0.4323], ["Ge", "4i", 0.3424, 0, 0.9243], ["N", "4i", 0.3488, 0, 0.0826], ["N", "4i", 0.3923, 0, 0.5936], ["N", "8j", 0.1854, 0.1507, 0.3714], ["N", "8j", 0.2362, 0.1537, 0.86]], "relaxed_in": "r²SCAN", "starting_structure": "a guess, made by putting other elements into another crystal's structure, and relaxing or resizing it with learned potentials"}, "ground_state": {"method": "r²SCAN", "program": "dft", "energy_above_hull_meV_per_atom": 0, "magnetic_order": "none"}, "notes_on_the_results": {"notes": ["Those differ slightly, which adds to the error of any difference between the runs, and can by itself fail a check.", "Of the sites that DFT relaxed, the cheapest is Ca2.", "Relaxing moves the nearest atoms: 4 N by 0.12 Å outwards on average.", "The crystal's gap in r²SCAN is 2.73 eV, and the vacancy leaves 2.0 empty states about 0.1 eV above the valence band.", "Many real oxides, nitrides and halides trap a hole on one or two anions beside a cation's vacancy, and a functional without exact exchange tends to spread it. So such a vacancy's empty levels may lie much deeper in the gap, and nothing here shows that it is a shallow acceptor.", "One Ca lies 7.9 Å away, about as far as the supercell reaches, yet its bond to one N, which is 6.0 Å from the defect, goes from 2.72 to 2.58 Å. So the distortion may be that of the defect and its copies together, and a lone one's may differ. A learned potential (PET-OMat) gave DFT its first guesses, and found no other low minimum by pushing the atoms around this vacancy. From the undistorted crystal, DFT reached the same energy. Eight further starting structures for DFT, on two of the sites, had a new bond between two of the vacancy's anions. Those gave no clearly lower form. Also relaxed: Ca1 from its first guess, 0.22 eV higher (its largest move is Ca's 0.44 Å); Ca2 from a starting structure with bonded anions, 1.31 eV higher (its largest move is N's 0.88 Å and its shortest new contact is N–N at 1.68 Å); Ca1 from a starting structure with bonded anions, 1.56 eV higher (its largest move is N's 1.60 Å, its shortest new contact is N–N at 1.67 Å and its highest filled level lies about 0.4 eV above the valence band); Ca1 from a starting structure with bonded anions, 2.45 eV higher. Further sites were relaxed only with that potential, which puts Ca4 and Ca3 higher, though it can misrank them.", "The remaining notes are on the crystal's structure and ground state.", "Learned potentials relaxed some other structures of this formula and put them higher, and DFT didn't calculate them, so one may still be lower."]}, "run_times": {"this_property": ["The learned potential PET-OMat, relaxations of a supercell with a vacancy (77 atoms, 4 defect positions): 79 s on 16 vCPUs (Intel Xeon).", "r²SCAN relaxation in a fixed cell, 22 runs (6 k-points): from 18 s (77 atoms, 5 steps) to 4.2 min (77 atoms, spin-polarised, 11 steps) on 16 vCPUs, summing to 31 min.", "r²SCAN single point, 38 runs: from 21 s (26 atoms, 54 k-points) to 99 s (77 atoms, 18 k-points, spin-polarised) on 16 vCPUs, summing to 27 min.", "r²SCAN single point (26 atoms, 18 k-points): 9 s on 4 vCPUs (Intel Xeon).", "r²SCAN single point, 8 runs (77 atoms, 6 k-points, spin-polarised): 74 s to 5.5 min each on 16 vCPUs, summing to 19 min.", "Together these used 21 vCPU-hours.", "Its runs, timed or not, include those on the perfect crystal, but not any shared ones behind its element's energy."]}}